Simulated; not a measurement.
{"formula": "NbO(PO4)", "space_group": "P4/n", "property": "Bader charges", "method": {"name": "r²SCAN, with Bader's analysis of the density", "program": "our DFT code", "known_error": "In our tests on over 100 crystals, our DFT code's and VASP's mean charges of an element differed by 0.01 e in the median, and by about 0.3 e at most, in perchlorates, where our DFT code's match a calculation with all the electrons."}, "notes": ["Sites are numbered by element in the order of the structure's list, and are given only where an element's atoms differ by 0.05 e or more.", "A Bader charge is not an oxidation state: in a salt it's usually smaller, and in an alloy it also counts how the atoms share the space.", "Our own script averages the atoms' charges, and gives any maximum of the density on a bond between two like atoms of a non-metal or metalloid to those atoms.", "The remaining notes are on the crystal's structure and ground state.", "In a wide-gap oxide of Ti, V, Nb, Ta, Mo or W, the gap in r²SCAN is typically 0 to 15% below the measured edge of absorption, by our tests."], "structure": {"origin_choice": 2, "cell": {"a": 6.419, "c": 4.103}, "sites": [["Nb", "2c", 0.25, 0.25, 0.2813], ["P", "2a", 0.25, 0.75, 0], ["O", "2c", 0.25, 0.25, 0.7098], ["O", "8g", 0.0561, 0.7302, 0.786]], "relaxed_in": "r²SCAN", "starting_structure": "a measured one from the Crystallography Open Database"}, "values": {"mean_charges_e": {"Nb": 2.94, "P": 3.93, "O": -1.37}, "charges_of_unlike_sites_e": {"O1": -1.05, "O2": -1.45}, "mean_basin_volumes_Å3": {"Nb": 9.3, "P": 2.6, "O": 14.5}}, "ground_state": {"method": "r²SCAN", "program": "our DFT code", "energy_above_hull_meV_per_atom": 0, "magnetic_order": "none"}, "run_times": {"this_property": ["Our DFT code, r²SCAN single point with Bader charges (14 atoms, 216 k-points): 23 s on 4 vCPUs (AMD EPYC)."]}}